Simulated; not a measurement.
{"formula": "PrFe4P12", "space_group": "Im-3", "property": "the elastic constants, and the bulk, shear and Young's moduli", "method": {"name": "small strains, starting from the crystal as relaxed in revTPSS", "program": "VASP 6.6.1", "run_in": "revTPSS", "as_run": ["VASP strained the relaxed crystal, in revTPSS."], "in_general": "The cell is strained slightly along each independent direction, its atoms are relaxed, and the elastic constants are read from the stresses, in the ground state's own method and magnetic order. The moduli are Hill's means for a dense polycrystal at 0 K. They say how a perfect crystal gives at first, and nothing of when it yields or breaks. Our DFT code, VASP or ABINIT gives the forces and stresses, and our own scripts fit the constants to them. Outside our DFT code they also relax the atoms, and they correct VASP's stress for its cutoff.", "caveats": ["Our PAW files hold the 4f electrons of Pr in the core, as those of a trivalent ion, so its 4f moments and levels are left out unless a method treats that shell by name."]}, "notes": ["VASP strained the relaxed crystal, in revTPSS."], "values": {"bulk_modulus_in_GPa": 167, "shear_modulus_in_GPa": 125, "Young's_modulus_in_GPa": 300}, "structure": {"cell": {"a": 7.743}, "sites": [["Pr", "2a", 0, 0, 0], ["Fe", "8c", 0.25, 0.25, 0.25], ["P", "24g", 0, 0.1524, 0.3533]], "relaxed_in": "revTPSS", "starting_structure": "a measured one from the Crystallography Open Database"}, "notes_on_the_results": {"notes": ["Elastic constants in GPa (atoms relaxed under strains of about 2%): C₁₁ = 350, C₁₂ = 75.9, C₄₄ = 117.", "A polycrystal, by Hill's mean: bulk modulus 167 GPa, shear modulus 125 GPa, Young's modulus 300 GPa, Poisson's ratio 0.20."]}, "run_times": {"this_calculation": ["The learned potential PET-OMat, finite-difference Hessian to precondition DFT's relaxation, 2 runs (17 atoms): 12 s each on 4 vCPUs (AMD EPYC).", "VASP, revTPSS relaxation in a fixed cell for the elastic constants, 2 runs (17 atoms, 9×9×9 k-mesh, 3 steps): 38 to 54 min each on 32 vCPUs (AMD EPYC).", "Together these used 49 vCPU-hours."]}}